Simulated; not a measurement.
{"formula": "Zr4Ir2N", "space_group": "Fd-3m", "property": "optical response and colour of a metal", "method": {"name": "r²SCAN", "program": "dft", "known_error": "In our tests on 21 metals, its reflectance near 633 nm missed the measured one by 4 percentage points in the median, but by 19 to 28 in copper, TiN and AuAl₂, and in an earlier test by 38 in VN."}, "notes": ["The spectrum is that of independent particles, without local fields or spin–orbit coupling. The free electrons' damping isn't calculated, but taken as 0.1 eV. The transitions between bands are smeared by 0.1 eV, and their lifetimes, which would smooth peaks and dips, are left out.", "A reflectance is a flat surface's at normal incidence, and the colour is that of its mirror reflection in daylight. They and ε are means over polarisations. The film is free-standing and has that mean ε, and the sunlight is AM1.5G. The sphere is far smaller than the wavelength, and a value for a range is a mean over photon energy. The dip is the lowest clear local minimum from 390 to 750 nm, and its place is only rough.", "The lowest plasmon is taken as the first energy at which ε₁ rises through zero with an ε₂ under 2, or under 5 if that zero is sharp. The strongest peak of energy loss can lie far higher. Over 8 eV ε₁ often grazes zero, so the plasmon can be many eV wide, and another zero could have counted. Its energy hasn't been tested against measurement."], "structure": {"origin_choice": 2, "cell": {"a": 12.423}, "sites": [["Zr", "16c", 0, 0, 0], ["Zr", "48f", 0.4414, 0.125, 0.125], ["Ir", "32e", 0.2159, 0.2159, 0.2159], ["N", "16d", 0.5, 0.5, 0.5]], "relaxed_in": "r²SCAN", "starting_structure": "a calculated one from the Materials Project"}, "values": {"unscreened_plasma_energy_of_free_electrons_eV": 2.18, "lowest_plasmon_eV": 15.08, "interband_onset_eV": null, "reflectance_percent": {"450 nm": 44, "550 nm": 46, "633 nm": 48, "650 nm": 48}, "permittivity_at_633_nm": {"ε1": 5.2, "ε2": 18}, "dip_in_reflectance": {"wavelength_nm": 430, "reflectance_percent": 43}, "interband_ε2": {"0.5 eV": 46, "0.75 eV": 43, "1 eV": 49, "1.25 eV": 26, "1.5 eV": 20, "2 eV": 19, "3 eV": 16, "5 eV": 11}, "colour_CIELAB": {"L*": 74, "a*": 2, "b*": 3, "C*": 4}, "sunlight_absorbed_by_an_opaque_piece_percent": 47, "daylight_through_a_10_nm_film_percent": 27, "absorption_of_a_small_sphere_in_water_um2_per_um3": {"400 to 700 nm": 12, "700 to 1350 nm": 5.6}, "mean_interband_ε2_from_800_to_2500_nm": 36}, "ground_state": {"method": "r²SCAN", "program": "dft", "energy_above_hull_meV_per_atom": 0, "magnetic_order": "none"}, "notes_on_the_results": {"notes": ["The mean ε₁ first rises through zero at 0.56 eV, but with an ε₂ of 45 that is too damped to count as a plasmon. The lowest zero that is sharp, or has little loss, is the plasmon at 15.08 eV.", "Up to 8 eV, the mean ε₂ of the transitions between bands has a local peak of 19 at 3.8 eV. It is already over 1 at 0.3 eV, the lowest energy that is looked at, so no onset is given. A clear window, in which it stays under 1 just above the plasmon, is looked for only where the plasmon lies under 5 eV.", "The absorption of a small sphere of it in water has no strong, clear peak between 0.5 and 5 eV, but rises to 50 μm² per μm³ by 5 eV. The sphere's plasmon needs ε₁ near −3.5 and a small ε₂."]}, "run_times": {"this_property": ["r²SCAN single point with independent-particle optics (28 atoms, 5×5×5 k-mesh, 261 empty bands): 20 min on 16 vCPUs (AMD EPYC)."]}}